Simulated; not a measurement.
{"series": "On surfaces of AlF₃, Al(CH₃)₃ hands one CH₃ to a metal atom that has 2 already, and leaves with one of the surface's halogen atoms", "what_changes": "the face or the site", "about": "These values are gathered from the members' own records, and the series may have further members that aren't given here. A pair of members is compared in the methods that have both. The methods disagree on it if two put it in opposite orders, each by more than any stated margin, and it's otherwise too close to tell if one is within that margin. Signs are counted likewise. A percentage is null where the mean size is within the margin. Agreement between methods doesn't show that they're right.", "quantities": [{"quantity": "the adsorption energy, in eV", "methods_and_checks": ["A model of a step in thermal atomic layer etching. Materials and reagents are varied systematically, so this pair needn't be a known or workable etch. A star marks what is bound to the surface. Each gas is the one written molecule, though some would condense or form dimers, as those of Al and Ga do strongly. Plane-wave PAW DFT on slabs in the DFT code, with no zero-point terms. A learned potential proposed the structures, r²SCAN+rVV10 converged them, and any other method is a single point on those. This sort missed our check against the temperatures at which chlorosilanes begin to exchange Cl for F on fluoride powders, which tests only an order. Over 14 cases, the path's highest point over the free reagent in r²SCAN+rVV10 put 16 of 22 like pairs (73%) in the measured order, where the mark was 75% and chance gives 50%. No other reagent or sort of surface was tested. Si(CH₃)₄, which doesn't react, lay above SiCl₄ on 5 of the 5 fluorides that have both values, where the mark was 5 of 6. No single step's measured barrier was found. RPBE has no dispersion term, so can put a state that dispersion binds, as it does a large adsorbed molecule, far too high. The methods' agreement is therefore also counted without it. A search with twice the effort and another seed led DFT to a highest saddle or a product over 0.1 eV lower in 8 of 28 repeated cases (by up to 1.19 eV), and to another sort of outcome in 3. On bare oxides alone, it found a lower one in 4 of 7. "], "members": [{"member": "α-AlF₃(01-12) at its fivefold site", "note": "No reliable value was found."}, {"member": "α-AlF₃(01-12) at its sixfold site", "note": "F* + Al(CH₃)₃ → CH₃* + AlF(CH₃)₂. The gas is bound as an adduct, by its Al to the surface's F. The forms with several ligands are from one search alone. Its own record lists a doubt.", "r²SCAN+rVV10": -1.83, "HSE06-D3(BJ)": -1.72, "rev-vdW-DF2": -1.5, "RPBE": -0.47, "ωB97M-V": -1.75}, {"member": "α-AlF₃(01-12) with one added AlF₃ unit", "note": "F* + Al(CH₃)₃ → CH₃* + AlF(CH₃)₂. The gas is bound as an adduct, by its Al to the surface's F. The forms with several ligands are from one search alone. Its own record lists a doubt.", "r²SCAN+rVV10": -2.0, "HSE06-D3(BJ)": -1.9, "rev-vdW-DF2": -1.69, "RPBE": -0.6, "ωB97M-V": -1.93}], "agreement": {"margin": 0.03, "all methods but RPBE": {"on_each_member's_sign": {"agree": 2, "disagree": 0}, "on_each_pair's_order": {"agree": 1, "disagree": 0}}, "all methods": {"on_each_member's_sign": {"agree": 2, "disagree": 0}, "on_each_pair's_order": {"agree": 1, "disagree": 0}}, "HSE06-D3(BJ) against r²SCAN+rVV10": {"on_each_member's_sign": {"agree": 2, "disagree": 0}, "on_each_pair's_order": {"agree": 1, "disagree": 0}, "mean_difference": 0.105, "mean_absolute_difference_as_percent_of_the_mean_size": 5.5, "mean_absolute_difference_in_changes_between_members_as_percent_of_their_mean_size": 5.9}, "rev-vdW-DF2 against r²SCAN+rVV10": {"on_each_member's_sign": {"agree": 2, "disagree": 0}, "on_each_pair's_order": {"agree": 1, "disagree": 0}, "mean_difference": 0.32, "mean_absolute_difference_as_percent_of_the_mean_size": 16.7, "mean_absolute_difference_in_changes_between_members_as_percent_of_their_mean_size": 11.8}, "ωB97M-V against r²SCAN+rVV10": {"on_each_member's_sign": {"agree": 2, "disagree": 0}, "on_each_pair's_order": {"agree": 1, "disagree": 0}, "mean_difference": 0.075, "mean_absolute_difference_as_percent_of_the_mean_size": 3.9, "mean_absolute_difference_in_changes_between_members_as_percent_of_their_mean_size": 5.9}, "RPBE against r²SCAN+rVV10": {"on_each_member's_sign": {"agree": 2, "disagree": 0}, "on_each_pair's_order": {"agree": 1, "disagree": 0}, "mean_difference": 1.38, "mean_absolute_difference_as_percent_of_the_mean_size": 72.1, "mean_absolute_difference_in_changes_between_members_as_percent_of_their_mean_size": 23.5}}}, {"quantity": "the reaction energy, in eV", "methods_and_checks": ["A model of a step in thermal atomic layer etching. Materials and reagents are varied systematically, so this pair needn't be a known or workable etch. A star marks what is bound to the surface. Each gas is the one written molecule, though some would condense or form dimers, as those of Al and Ga do strongly. Plane-wave PAW DFT on slabs in the DFT code, with no zero-point terms. A learned potential proposed the structures, r²SCAN+rVV10 converged them, and any other method is a single point on those. This sort missed our check against the temperatures at which chlorosilanes begin to exchange Cl for F on fluoride powders, which tests only an order. Over 14 cases, the path's highest point over the free reagent in r²SCAN+rVV10 put 16 of 22 like pairs (73%) in the measured order, where the mark was 75% and chance gives 50%. No other reagent or sort of surface was tested. Si(CH₃)₄, which doesn't react, lay above SiCl₄ on 5 of the 5 fluorides that have both values, where the mark was 5 of 6. No single step's measured barrier was found. RPBE has no dispersion term, so can put a state that dispersion binds, as it does a large adsorbed molecule, far too high. The methods' agreement is therefore also counted without it. A search with twice the effort and another seed led DFT to a highest saddle or a product over 0.1 eV lower in 8 of 28 repeated cases (by up to 1.19 eV), and to another sort of outcome in 3. On bare oxides alone, it found a lower one in 4 of 7. "], "members": [{"member": "α-AlF₃(01-12) at its fivefold site", "note": "No reliable value was found."}, {"member": "α-AlF₃(01-12) at its sixfold site", "note": "F* + Al(CH₃)₃ → CH₃* + AlF(CH₃)₂. The forms with several ligands are from one search alone. The surface after is in the lowest form that was found with the ligand on that atom, and not the path's own. Its own record lists a doubt.", "r²SCAN+rVV10": 0.62, "rev-vdW-DF2": 0.52, "RPBE": 0.61, "HSE06-D3(BJ)": 0.55, "ωB97M-V": 0.65}, {"member": "α-AlF₃(01-12) with one added AlF₃ unit", "note": "F* + Al(CH₃)₃ → CH₃* + AlF(CH₃)₂. The forms with several ligands are from one search alone. The surface after is in the lowest form that was found with the ligand on that atom, and not the path's own. In that form, a ligand is mainly bonded to a neighbouring Al atom. Its own record lists a doubt.", "r²SCAN+rVV10": 0.88, "rev-vdW-DF2": 0.74, "RPBE": 0.78, "HSE06-D3(BJ)": 0.81, "ωB97M-V": 0.83}], "agreement": {"margin": 0.03, "all methods but RPBE": {"on_each_member's_sign": {"agree": 2, "disagree": 0}, "on_each_pair's_order": {"agree": 1, "disagree": 0}}, "all methods": {"on_each_member's_sign": {"agree": 2, "disagree": 0}, "on_each_pair's_order": {"agree": 1, "disagree": 0}}, "rev-vdW-DF2 against r²SCAN+rVV10": {"on_each_member's_sign": {"agree": 2, "disagree": 0}, "on_each_pair's_order": {"agree": 1, "disagree": 0}, "mean_difference": -0.12, "mean_absolute_difference_as_percent_of_the_mean_size": 16.0, "mean_absolute_difference_in_changes_between_members_as_percent_of_their_mean_size": 15.4}, "HSE06-D3(BJ) against r²SCAN+rVV10": {"on_each_member's_sign": {"agree": 2, "disagree": 0}, "on_each_pair's_order": {"agree": 1, "disagree": 0}, "mean_difference": -0.07, "mean_absolute_difference_as_percent_of_the_mean_size": 9.3, "mean_absolute_difference_in_changes_between_members_as_percent_of_their_mean_size": 0.0}, "ωB97M-V against r²SCAN+rVV10": {"on_each_member's_sign": {"agree": 2, "disagree": 0}, "on_each_pair's_order": {"agree": 1, "disagree": 0}, "mean_difference": -0.01, "mean_absolute_difference_as_percent_of_the_mean_size": 5.3, "mean_absolute_difference_in_changes_between_members_as_percent_of_their_mean_size": 30.8}, "RPBE against r²SCAN+rVV10": {"on_each_member's_sign": {"agree": 2, "disagree": 0}, "on_each_pair's_order": {"agree": 1, "disagree": 0}, "mean_difference": -0.055, "mean_absolute_difference_as_percent_of_the_mean_size": 7.3, "mean_absolute_difference_in_changes_between_members_as_percent_of_their_mean_size": 34.6}}}]}